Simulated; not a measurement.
{"formula": "TlMnVCl6", "space_group": "C2", "property": "Bader charges", "method": {"name": "r²SCAN+U+rVV10 (U = 1.7 eV on Mn and 1 eV on V), with Bader's analysis of the density", "program": "our DFT code", "known_error": "In our tests on over 100 crystals, our DFT code's and VASP's mean charges of an element differed by 0.01 e in the median, and by about 0.3 e at most, in perchlorates, where our DFT code's match a calculation with all the electrons."}, "notes": ["A Bader charge is not an oxidation state: in a salt it's usually smaller, and in an alloy it also counts how the atoms share the space.", "Our own script averages the atoms' charges, and gives any maximum of the density on a bond between two like atoms of a non-metal or metalloid to those atoms.", "The values leave out spin–orbit coupling.", "The remaining notes are on the crystal's structure and ground state.", "In our tests on five chlorides and bromides, the gap in r²SCAN with a U was up to 1.5 eV too narrow.", "r²SCAN+U+rVV10 can choose the wrong magnetic order, or give one to a crystal that really has none.", "With a U, an order of the d orbitals can distort a crystal far more than it really does."], "caution": "The crystal's structure or ground state is in some doubt; see the notes after the results.", "values": {"mean_charges_e": {"Tl": 0.8, "Mn": 1.46, "V": 1.79, "Cl": -0.67}, "mean_basin_volumes_Å3": {"Tl": 32.5, "Mn": 11.2, "V": 9.4, "Cl": 30.6}}, "structure": {"cell": {"a": 6.426, "b": 11.11, "c": 6.842, "beta": 90.6}, "sites": [["Tl", "2a", 0, 0, 0], ["Mn", "2b", 0, 0.332, 0.5], ["V", "2b", 0, 0.667, 0.5], ["Cl", "4c", 0.1221, 0.5066, 0.7072], ["Cl", "4c", 0.1755, 0.8079, 0.7052], ["Cl", "4c", 0.1972, 0.1804, 0.7036]], "relaxed_in": "r²SCAN+U+rVV10 (U = 1.7 eV on Mn and 1 eV on V)", "starting_structure": "a calculated one from the Alexandria database"}, "ground_state": {"method": "r²SCAN+U+rVV10", "program": "our DFT code", "energy_above_hull_meV_per_atom": 28, "magnetic_order": "ferromagnetic", "kind_of_order_is_decided_in_this_method": false}, "notes_on_the_results": {"notes": ["The basins leave out 3% of the cell, where the density is under 0.001 electrons per bohr³.", "The remaining notes are on the crystal's structure and ground state.", "The crystal's relaxation began in space group P312 with 9 atoms in the primitive cell, and didn't keep that symmetry.", "The magnetic order is undecided, since the lowest states are too close to rank with confidence.", "The gap depends on the order: in r²SCAN+U+rVV10 and on the same k-points, another state, with opposed spins and no net moment, has a gap that is 0.20 eV wider."]}, "run_times": {"this_property": ["Our DFT code, r²SCAN+U+rVV10 single point with Bader charges (9 atoms, 192 k-points, spin-polarised): 2.2 min on 16 vCPUs (Intel Xeon)."]}}